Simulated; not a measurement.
{"material": "amorphous Sc₀.₉Ta₀.₁O₁.₃₇N₀.₁₅ on monolayer WSe₂", "family": "amorphous insulators on monolayer channels", "design": {"channel": "WSe2", "host": "Sc", "guest": "Ta", "share": 0.1, "nitrogen": 0.1}, "what": "one periodic stack of amorphous Sc₀.₉Ta₀.₁O₁.₃₇N₀.₁₅ and monolayer WSe₂, with two interfaces", "formula": "Sc45Ta5W12H8N8O72Se24", "method": "A stack is periodic, with one perfect trigonal prismatic sheet of 12 formula units between the two faces of a film of the insulator. The film was melted and quenched alone by the learned potential PET-MAD, with every mass set to 25 u, and four hydrogens on each face, which extra anions balance (two H₂O in an oxide). Restraints kept it within 21 Å, the anions apart, and each hydrogen on an anion near its face. That potential, with D3's dispersion, laid the sheet on the film and set the stack's height. Then r²SCAN+rVV10 relaxed its atoms for up to about eight steps at Γ, and r²SCAN at one other k-point lined up the sheet and the film's middle by the potentials at their atoms. The insulator's edges are medians over 6 cells of the glass alone, which PET-MAD quenched and r²SCAN relaxed. They are from PBE0 with 1/ε∞ of exact exchange, in one snapshot of PET-MAD's zero-point and 300 K vibrations. The sheet is cut from the 2H crystal, as r²SCAN+rVV10 relaxes that. Its edges are the free sheet's in HSE06, each moved as spin–orbit coupling moves r²SCAN's. The code is our DFT code, but for the crystal, the spin–orbit shifts and the glass's ε∞, which are VASP's.", "check_against_measurements": {"summary": "This method failed its check, against 20 barriers for holes by photoemission on MoS₂ and WS₂ of one or more layers. A change of insulator was 1.31 eV off (root mean square), where 0.5 was allowed and predicting no change gives 1.28. The values were 1.0 eV off, and the worst, one each of TiO₂ and ZnO, 2.5 eV. Three changes of channel on silica were 0.95 eV off, against 0.57. Six conduction edges by internal photoemission were from 0.4 eV too low to 1.4 eV too high. These figures are from before hydrogen was tethered to the anions in the melt. The channel's gap, which the barrier for electrons subtracts, is unchecked, as are the density, the permittivity and the bonds.", "properties": {}}, "caveats": ["The barriers rest on the dipoles of the film's faces, which the potential and the assumed amount of hydrogen set, and the standard errors leave that out. The potential feels no long-range field, and nothing keeps a film unpolarised. So a stack's barriers are for the film's middle, between faces whose own can differ by 2 eV. An insulator that is grown on a sheet may meet it quite differently, and its screening of the sheet's gap isn't included.", "A stack has a gap if r²SCAN gives it over 0.3 eV at its one k-point. The others are averaged in, and the mean is unsound if they are the majority.", "By our own rule, a cell is partly crystallised if its cations' strongest Bragg peak is over half a perfect crystal's. Glassy ones have 0.15 to 0.4 of it, and some lie between.", "The hybrid's gaps of these glasses can miss those of real films by about 2 eV either way. Silica's is 9.9 eV against a measured 8.9 (Afanas'ev and Stesmans, 2000).", "The quick quench leaves defects in some films, such as molecules of water, or silicon with under four anions."], "this_stack": {"electron_barrier_ev": 2.174, "hole_barrier_ev": 0.908, "r2scan_gap_at_one_k_point_ev": 1.582}, "mean_of_all_stacks": {"electron_barrier_ev": 1.68, "hole_barrier_ev": 1.401, "percent_with_a_gap": 100.0}, "partly_crystallised": false, "strongest_bragg_peak_of_the_cations": 0.25, "closest_pair_across_without_hydrogen": {"atoms": "Se–O", "angstrom": 3.14}, "hydrogens_on_no_anion": 0, "oxygens_with_two_or_more_hydrogens": 0, "quench_ps": 14.4, "structure_from_learned_potential": {"lattice_angstrom": [[11.424, 0.0, 0.0], [-5.712, 9.894, 0.0], [0.0, 0.0, 24.423]], "sites_fractional": [["W", 0.1537, 0.6652, 0.0616], ["Se", 0.8188, 0.3309, 0.9933], ["Se", 0.8194, 0.3296, 0.1296], ["W", 0.3202, 0.9971, 0.0614], ["Se", 0.9838, 0.6638, 0.9952], ["Se", 0.9861, 0.6638, 0.1298], ["W", 0.1528, 0.1625, 0.062], ["Se", 0.8198, 0.83, 0.9929], ["Se", 0.8192, 0.831, 0.13], ["W", 0.3217, 0.4986, 0.0616], ["Se", 0.987, 0.1627, 0.9939], ["Se", 0.9849, 0.1633, 0.1286], ["W", 0.4872, 0.8311, 0.0608], ["Se", 0.1545, 0.4983, 0.994], ["Se", 0.1531, 0.497, 0.1291], ["W", 0.4871, 0.3303, 0.0619], ["Se", 0.1528, 0.9961, 0.9938], ["Se", 0.1537, 0.9973, 0.13], ["W", 0.6535, 0.6638, 0.0615], ["Se", 0.3195, 0.3302, 0.9948], ["Se", 0.3198, 0.3308, 0.1296], ["W", 0.8185, 0.9959, 0.061], ["Se", 0.488, 0.6645, 0.9929], ["Se", 0.4873, 0.6651, 0.1297], ["W", 0.6525, 0.1634, 0.0611], ["Se", 0.3199, 0.8308, 0.9929], ["Se", 0.3206, 0.8307, 0.1293], ["W", 0.8177, 0.496, 0.062], ["Se", 0.4861, 0.164, 0.9931], ["Se", 0.4865, 0.1632, 0.1297], ["W", 0.9856, 0.8313, 0.0621], ["Se", 0.6519, 0.4958, 0.9936], ["Se", 0.6526, 0.4972, 0.1303], ["W", 0.9854, 0.3302, 0.0612], ["Se", 0.6534, 0.9977, 0.9925], ["Se", 0.6529, 0.997, 0.1292], ["Sc", 0.5098, 0.116, 0.6333], ["O", 0.5052, 0.4138, 0.5932], ["O", 0.1536, 0.0308, 0.3322], ["Sc", 0.0859, 0.6755, 0.3804], ["O", 0.2718, 0.593, 0.4879], ["O", 0.5975, 0.1681, 0.4905], ["O", 0.2739, 0.7358, 0.6491], ["O", 0.5892, 0.5983, 0.7851], ["Sc", 0.8898, 0.9456, 0.7728], ["Sc", 0.0426, 0.248, 0.731], ["O", 0.1943, 0.1987, 0.5998], ["O", 0.872, 0.2051, 0.6788], ["Sc", 0.4597, 0.7884, 0.6008], ["Sc", 0.9439, 0.1894, 0.4255], ["N", 0.3673, 0.3066, 0.4938], ["O", 0.4704, 0.7485, 0.8416], ["O", 0.7758, 0.8035, 0.4302], ["Sc", 0.6019, 0.6656, 0.859], ["Sc", 0.0011, 0.7709, 0.4967], ["O", 0.0708, 0.8359, 0.4165], ["Sc", 0.8767, 0.5207, 0.5894], ["Sc", 0.1936, 0.8258, 0.5977], ["Sc", 0.6028, 0.6132, 0.4281], ["O", 0.9888, 0.0637, 0.4765], ["Ta", 0.6039, 0.9134, 0.8012], ["N", 0.1632, 0.2383, 0.3896], ["O", 0.7306, 0.8675, 0.8357], ["O", 0.4024, 0.5759, 0.5901], ["O", 0.9479, 0.3834, 0.5693], ["N", 0.8024, 0.3608, 0.8056], ["O", 0.2572, 0.0818, 0.4435], ["O", 0.0675, 0.6688, 0.8777], ["Sc", 0.6231, 0.4277, 0.6587], ["O", 0.1354, 0.3299, 0.5266], ["Sc", 0.5264, 0.1667, 0.7822], ["O", 0.6572, 0.7948, 0.6327], ["O", 0.9933, 0.5886, 0.4538], ["N", 0.3999, 0.9176, 0.4299], ["O", 0.5108, 0.3285, 0.8005], ["Ta", 0.762, 0.246, 0.5373], ["N", 0.8415, 0.7953, 0.716], ["N", 0.1712, 0.6835, 0.7566], ["Sc", 0.8859, 0.8338, 0.6265], ["Sc", 0.5976, 0.0883, 0.4099], ["O", 0.6938, 0.9218, 0.7326], ["N", 0.7689, 0.6061, 0.6252], ["O", 0.6197, 0.4412, 0.4193], ["Sc", 0.7969, 0.4357, 0.43], ["O", 0.8927, 0.5529, 0.3549], ["O", 0.0425, 0.671, 0.5565], ["Sc", 0.9149, 0.6668, 0.7076], ["Sc", 0.0667, 0.4714, 0.4966], ["O", 0.2369, 0.6177, 0.3709], ["Sc", 0.0427, 0.0054, 0.4026], ["O", 0.9357, 0.0311, 0.6263], ["O", 0.4276, 0.1439, 0.5641], ["Sc", 0.288, 0.8733, 0.7207], ["N", 0.6181, 0.0712, 0.8288], ["O", 0.2164, 0.3047, 0.7888], ["Sc", 0.5402, 0.3326, 0.5279], ["O", 0.2093, 0.1835, 0.8778], ["O", 0.5626, 0.9771, 0.6331], ["O", 0.7448, 0.4808, 0.7237], ["Sc", 0.645, 0.7112, 0.7102], ["O", 0.1626, 0.9354, 0.5341], ["O", 0.8681, 0.3008, 0.4728], ["O", 0.1457, 0.3725, 0.6573], ["O", 0.3609, 0.8541, 0.5463], ["O", 0.3869, 0.293, 0.32], ["O", 0.5897, 0.9696, 0.3441], ["O", 0.024, 0.9315, 0.826], ["O", 0.06, 0.8394, 0.654], ["O", 0.7624, 0.2688, 0.3793], ["Sc", 0.8217, 0.2107, 0.8387], ["O", 0.2021, 0.5371, 0.842], ["Ta", 0.2255, 0.4433, 0.3782], ["O", 0.9088, 0.048, 0.3652], ["O", 0.9985, 0.3172, 0.8847], ["O", 0.5618, 0.573, 0.5037], ["O", 0.3325, 0.5596, 0.7353], ["Ta", 0.2052, 0.214, 0.3123], ["Sc", 0.3939, 0.292, 0.4126], ["O", 0.9084, 0.1365, 0.7906], ["Sc", 0.7837, 0.915, 0.5017], ["O", 0.6893, 0.2984, 0.6037], ["O", 0.5219, 0.7482, 0.4059], ["Sc", 0.1447, 0.5466, 0.6849], ["Sc", 0.0188, 0.2406, 0.5972], ["Sc", 0.187, 0.1529, 0.5158], ["O", 0.1289, 0.1757, 0.2388], ["Sc", 0.3619, 0.011, 0.5023], ["Sc", 0.2764, 0.9792, 0.3788], ["Sc", 0.3465, 0.4718, 0.5118], ["O", 0.2409, 0.8243, 0.3333], ["O", 0.4705, 0.1582, 0.3741], ["Sc", 0.1936, 0.0999, 0.799], ["O", 0.0253, 0.4114, 0.7485], ["Sc", 0.416, 0.4162, 0.7586], ["O", 0.3926, 0.4809, 0.4116], ["Sc", 0.43, 0.7804, 0.4778], ["O", 0.4371, 0.8546, 0.7562], ["O", 0.7354, 0.0304, 0.4429], ["O", 0.5832, 0.8177, 0.5303], ["Sc", 0.7152, 0.4867, 0.8045], ["Ta", 0.3139, 0.6629, 0.7884], ["Sc", 0.6146, 0.632, 0.5799], ["Sc", 0.3373, 0.3938, 0.6366], ["O", 0.7507, 0.6232, 0.8721], ["Sc", 0.7517, 0.0142, 0.6507], ["Sc", 0.7145, 0.9126, 0.3795], ["Sc", 0.4031, 0.8094, 0.3587], ["Sc", 0.9479, 0.7496, 0.8595], ["O", 0.7988, 0.1111, 0.5632], ["Sc", 0.8244, 0.3442, 0.716], ["O", 0.0751, 0.0763, 0.7314], ["O", 0.4117, 0.4752, 0.8736], ["Sc", 0.1995, 0.3597, 0.863], ["O", 0.3194, 0.032, 0.7741], ["O", 0.9594, 0.5225, 0.6671], ["O", 0.6004, 0.2117, 0.7065], ["O", 0.333, 0.2639, 0.6962], ["O", 0.9222, 0.6415, 0.7933], ["Sc", 0.186, 0.082, 0.6631], ["Sc", 0.0151, 0.5271, 0.8121], ["O", 0.5138, 0.5134, 0.6867], ["O", 0.2099, 0.3981, 0.3044], ["O", 0.7594, 0.4345, 0.5158], ["O", 0.314, 0.0004, 0.657], ["O", 0.0636, 0.3949, 0.4172], ["O", 0.8533, 0.8024, 0.5404], ["H", 0.1116, 0.2419, 0.2223], ["H", 0.8465, 0.5536, 0.3223], ["H", 0.7667, 0.2838, 0.3405], ["H", 0.4905, 0.2108, 0.3408], ["H", 0.1852, 0.1261, 0.9097], ["H", 0.132, 0.6819, 0.9057], ["H", 0.9987, 0.3633, 0.9179], ["H", 0.4346, 0.4058, 0.8814]]}, "structure_after_r2scan": {"lattice_angstrom": [[11.424, 0.0, 0.0], [-5.712, 9.894, 0.0], [0.0, 0.0, 24.423]], "sites_fractional": [["W", 0.0934, 0.6632, 0.068], ["Se", 0.7603, 0.3287, 0.9989], ["Se", 0.76, 0.3289, 0.1359], ["W", 0.2606, 0.9955, 0.0674], ["Se", 0.9268, 0.6629, 0.9995], ["Se", 0.9263, 0.6622, 0.1363], ["W", 0.0936, 0.162, 0.0678], ["Se", 0.7595, 0.8286, 0.9994], ["Se", 0.7601, 0.828, 0.1366], ["W", 0.261, 0.4958, 0.0682], ["Se", 0.925, 0.1597, 0.0], ["Se", 0.9267, 0.1622, 0.136], ["W", 0.427, 0.8285, 0.0681], ["Se", 0.0944, 0.4968, 0.0005], ["Se", 0.0935, 0.4956, 0.1364], ["W", 0.4265, 0.329, 0.0673], ["Se", 0.0932, 0.9949, 0.9993], ["Se", 0.0942, 0.9956, 0.1361], ["W", 0.5933, 0.6617, 0.0679], ["Se", 0.2593, 0.3299, 0.9993], ["Se", 0.2604, 0.3285, 0.1363], ["W", 0.7589, 0.9942, 0.0683], ["Se", 0.4271, 0.6624, 0.9994], ["Se", 0.4271, 0.6619, 0.1367], ["W", 0.5935, 0.1621, 0.0675], ["Se", 0.2609, 0.8286, 0.9994], ["Se", 0.2604, 0.8295, 0.1364], ["W", 0.7601, 0.4956, 0.0675], ["Se", 0.4273, 0.1624, 0.9988], ["Se", 0.4268, 0.1624, 0.1359], ["W", 0.9265, 0.8287, 0.0679], ["Se", 0.5937, 0.4956, 0.9991], ["Se", 0.5931, 0.4945, 0.136], ["W", 0.9264, 0.3285, 0.0678], ["Se", 0.5935, 0.9949, 0.9994], ["Se", 0.5928, 0.9957, 0.1365], ["Sc", 0.5264, 0.1181, 0.6302], ["O", 0.5286, 0.4232, 0.5876], ["O", 0.1452, 0.0131, 0.3357], ["Sc", 0.1068, 0.6752, 0.3803], ["O", 0.2931, 0.5966, 0.4836], ["O", 0.6166, 0.1712, 0.4894], ["O", 0.2922, 0.7373, 0.6492], ["O", 0.6024, 0.5976, 0.783], ["Sc", 0.9072, 0.9462, 0.771], ["Sc", 0.0601, 0.2485, 0.7288], ["O", 0.2168, 0.2034, 0.5961], ["O", 0.8895, 0.2052, 0.6777], ["Sc", 0.4781, 0.7911, 0.5996], ["Sc", 0.9712, 0.1976, 0.424], ["N", 0.3869, 0.3202, 0.4884], ["O", 0.4886, 0.7521, 0.8408], ["O", 0.808, 0.8173, 0.4241], ["Sc", 0.6182, 0.6667, 0.8561], ["Sc", 0.0177, 0.7666, 0.4978], ["O", 0.0881, 0.8327, 0.4185], ["Sc", 0.8958, 0.5172, 0.589], ["Sc", 0.2112, 0.8257, 0.5973], ["Sc", 0.6223, 0.6192, 0.4227], ["O", 0.005, 0.0666, 0.4756], ["Ta", 0.6216, 0.9149, 0.7988], ["N", 0.1825, 0.2428, 0.3913], ["O", 0.7476, 0.8677, 0.8337], ["O", 0.4217, 0.581, 0.5898], ["O", 0.9669, 0.3815, 0.5677], ["N", 0.82, 0.3619, 0.8041], ["O", 0.2791, 0.0847, 0.4459], ["O", 0.061, 0.6495, 0.8836], ["Sc", 0.6412, 0.4302, 0.6548], ["O", 0.1536, 0.334, 0.5243], ["Sc", 0.5415, 0.1671, 0.7799], ["O", 0.6812, 0.7983, 0.6307], ["O", 0.0117, 0.5899, 0.4536], ["N", 0.4149, 0.9189, 0.429], ["O", 0.5261, 0.3287, 0.7995], ["Ta", 0.7813, 0.2463, 0.5353], ["N", 0.8571, 0.794, 0.7152], ["N", 0.1896, 0.6859, 0.7568], ["Sc", 0.9047, 0.8367, 0.6252], ["Sc", 0.6124, 0.0928, 0.4088], ["O", 0.7117, 0.9212, 0.7304], ["N", 0.791, 0.6089, 0.6235], ["O", 0.6394, 0.4438, 0.4218], ["Sc", 0.8169, 0.4383, 0.4295], ["O", 0.914, 0.5561, 0.3543], ["O", 0.0618, 0.6678, 0.5565], ["Sc", 0.9299, 0.6656, 0.7049], ["Sc", 0.0871, 0.4739, 0.4947], ["O", 0.2592, 0.6197, 0.3657], ["Sc", 0.0255, 0.9747, 0.4031], ["O", 0.9601, 0.0357, 0.6259], ["O", 0.445, 0.1508, 0.5611], ["Sc", 0.3061, 0.8746, 0.7189], ["N", 0.6368, 0.0735, 0.8259], ["O", 0.2345, 0.3066, 0.7876], ["Sc", 0.559, 0.3366, 0.5217], ["O", 0.2213, 0.1844, 0.8776], ["O", 0.5809, 0.9798, 0.6324], ["O", 0.7585, 0.4796, 0.7216], ["Sc", 0.6604, 0.7107, 0.7078], ["O", 0.1765, 0.9314, 0.5344], ["O", 0.8887, 0.3045, 0.4709], ["O", 0.1649, 0.3732, 0.6556], ["O", 0.3793, 0.8553, 0.5457], ["O", 0.3725, 0.262, 0.3117], ["O", 0.605, 0.9766, 0.3423], ["O", 0.0406, 0.9317, 0.8255], ["O", 0.0769, 0.8397, 0.6535], ["O", 0.7744, 0.273, 0.3775], ["Sc", 0.8399, 0.2116, 0.8372], ["O", 0.2183, 0.5403, 0.8424], ["Ta", 0.2453, 0.4448, 0.3728], ["O", 0.9273, 0.0569, 0.3623], ["O", 0.0163, 0.3165, 0.8857], ["O", 0.5739, 0.5902, 0.498], ["O", 0.3467, 0.5587, 0.7347], ["Ta", 0.1924, 0.1946, 0.3138], ["Sc", 0.41, 0.296, 0.4075], ["O", 0.9255, 0.138, 0.7888], ["Sc", 0.8027, 0.9267, 0.5014], ["O", 0.7109, 0.2986, 0.6027], ["O", 0.5448, 0.7571, 0.405], ["Sc", 0.1638, 0.5465, 0.6843], ["Sc", 0.0395, 0.2424, 0.5946], ["Sc", 0.2087, 0.1602, 0.5107], ["O", 0.0917, 0.1433, 0.244], ["Sc", 0.3757, 0.0103, 0.5017], ["Sc", 0.2843, 0.9806, 0.3797], ["Sc", 0.3648, 0.4798, 0.5136], ["O", 0.257, 0.8283, 0.3335], ["O", 0.4819, 0.1606, 0.3727], ["Sc", 0.21, 0.1002, 0.798], ["O", 0.0428, 0.4107, 0.7477], ["Sc", 0.4319, 0.4141, 0.7554], ["O", 0.4252, 0.4882, 0.3932], ["Sc", 0.453, 0.7852, 0.4763], ["O", 0.4549, 0.854, 0.7542], ["O", 0.7534, 0.0362, 0.4412], ["O", 0.6048, 0.8267, 0.5305], ["Sc", 0.73, 0.4854, 0.8024], ["Ta", 0.332, 0.6645, 0.7877], ["Sc", 0.6439, 0.6432, 0.5737], ["Sc", 0.3582, 0.3956, 0.6333], ["O", 0.7659, 0.6233, 0.8703], ["Sc", 0.7698, 0.0152, 0.6487], ["Sc", 0.7315, 0.9218, 0.3769], ["Sc", 0.4203, 0.8155, 0.3576], ["Sc", 0.9625, 0.7467, 0.8563], ["O", 0.8181, 0.1091, 0.5603], ["Sc", 0.8398, 0.3424, 0.7138], ["O", 0.093, 0.0769, 0.7303], ["O", 0.4277, 0.4791, 0.8755], ["Sc", 0.2164, 0.3627, 0.8611], ["O", 0.3357, 0.0325, 0.7726], ["O", 0.9768, 0.5199, 0.6667], ["O", 0.6145, 0.2119, 0.7043], ["O", 0.3491, 0.2631, 0.6938], ["O", 0.9396, 0.6406, 0.7909], ["Sc", 0.201, 0.0828, 0.6599], ["Sc", 0.0311, 0.5271, 0.8107], ["O", 0.5293, 0.5119, 0.6843], ["O", 0.2071, 0.3838, 0.3014], ["O", 0.7795, 0.4356, 0.5152], ["O", 0.3305, 0.0011, 0.6544], ["O", 0.0869, 0.4037, 0.4148], ["O", 0.8613, 0.8001, 0.5389], ["H", 0.0499, 0.194, 0.2331], ["H", 0.8734, 0.5454, 0.319], ["H", 0.7729, 0.2897, 0.339], ["H", 0.4954, 0.2005, 0.3366], ["H", 0.1763, 0.1189, 0.9062], ["H", 0.1419, 0.6713, 0.9039], ["H", 0.0213, 0.3776, 0.9141], ["H", 0.4518, 0.4092, 0.8793]]}, "definitions": "The barrier for holes is the channel's valence edge less the insulator's, and that for electrons is the insulator's conduction edge less the channel's. By our own rule, the glass's valence edge passes over one filled level for every 20 anions, which in oxides usually puts it 0.2 to 0.7 eV under the highest, and with nitrogen can put it further. Its conduction edge passes over up to as many empty levels that are spread over fewer than ten atoms.", "run_times": ["r²SCAN and HSE06 on the channel in our DFT code, 2 runs (3 to 12 atoms): 24 to 45 s each on 16 vCPUs (AMD EPYC, Intel Xeon).", "melt, quench and vibrations of the glass with PET-MAD, 6 runs (106 atoms): 2,129 to 2,845 s each on 4 vCPUs (AMD EPYC).", "r²SCAN relaxation of the glass in our DFT code, 6 runs (106 atoms): 129 to 452 s each on 16 vCPUs (AMD EPYC).", "levels of the glass in our DFT code, once with HSE06 and twice with dielectric-dependent PBE0, 6 runs (106 atoms): 219 to 296 s each on 16 vCPUs (AMD EPYC).", "melt and quench of the film with PET-MAD, 16 runs (138 atoms): 1,621 to 3,573 s each on 4 vCPUs (AMD EPYC).", "relaxation of the sheet on the film with PET-MAD and D3, 16 runs (174 atoms): 411 to 830 s each on 4 vCPUs (AMD EPYC).", "r²SCAN+rVV10 relaxation of the stack in our DFT code, 16 runs (174 atoms): 95 to 420 s each on 16 vCPUs (AMD EPYC, Intel Xeon)."]}